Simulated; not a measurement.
{"series": "Ti(C2H4)F3*, on the clean faces of conductors", "what_changes": "the face", "about": "These values are gathered from the members' own records, and the series may have further members that aren't given here. A pair of members is compared in the methods that have both. The methods disagree on it if two put it in opposite orders, each by more than any stated margin, and it's otherwise too close to tell if one is within that margin. Signs are counted likewise. A percentage is null where the mean size is within the margin. Agreement between methods doesn't show that they're right.", "quantities": [{"quantity": "the energy of Ti(solid) + 2 CH4(g) + 3 HF(g) → Ti(C2H4)F3* + 3.5 H2(g), in eV", "methods_and_checks": ["Plane-wave PAW DFT. rev-vdW-DF2 made the structures and vibrations, from starts that learned potentials proposed, and r²SCAN+rVV10, optB88-vdW and RPBE are single points on those structures. optB88-vdW is close kin to rev-vdW-DF2, so their agreement shows little, and RPBE has no dispersion, so it binds large fragments too weakly. A star marks what is adsorbed. Each fragment is alone in its cell on a clean face, where a film that grows is crowded and rough. Energies are electronic, with no zero-point energy unless they say so. Against 9 binding energies of H, O and small molecules on Ru, Rh and Ir, derived from measurements, the mean absolute error was 0.33 eV (29% of the mean size) in rev-vdW-DF2, 0.49 (43%) in r²SCAN+rVV10, 0.33 (29%) in optB88-vdW and 0.29 (25%) in RPBE. In rev-vdW-DF2, all of them were too strong. RPBE's error is mostly that of NH₃ and two alkanes, which it binds too weakly or not at all. In rev-vdW-DF2, 7 differences between them of over 0.2 eV (0.61 on average) were 25% off, and 100% had the right sign. So rev-vdW-DF2 missed our pass mark (0.2 eV and 25%, with differences under 50% off and 85% right in sign). Trends between faces are barely tested. No measured case had a halogen, a precursor or a large ligand, or was on Mo or a compound. In all 26 whole reactions that were checked against tabulated enthalpies (of metal halides, carbonyls and RuO₄), all four methods put the way from the gaseous precursor to the film too far uphill, by a mean 1.6 to 1.9 eV a molecule (47% to 57% of the mean size). Their spread doesn't show this error, and how it's shared among the steps is unknown."], "members": [{"member": "Al₃Ti(110)", "rev-vdW-DF2": -4.52, "r²SCAN+rVV10": -4.85, "optB88-vdW": -4.89, "RPBE": -3.03}, {"member": "γ-TiAl(110)", "rev-vdW-DF2": -4.53, "r²SCAN+rVV10": -4.87, "optB88-vdW": -4.91, "RPBE": -3.09}], "agreement": {"margin": 0.05, "all methods but RPBE": {"on_each_member's_sign": {"agree": 2, "disagree": 0}, "on_each_pair's_order": {"agree": 0, "disagree": 0, "too_close_to_tell": 1}}, "all methods": {"on_each_member's_sign": {"agree": 2, "disagree": 0}, "on_each_pair's_order": {"agree": 0, "disagree": 0, "too_close_to_tell": 1}}, "r²SCAN+rVV10 against rev-vdW-DF2": {"on_each_member's_sign": {"agree": 2, "disagree": 0}, "on_each_pair's_order": {"agree": 0, "disagree": 0, "too_close_to_tell": 1}, "mean_difference": -0.335, "mean_absolute_difference_as_percent_of_the_mean_size": 7.4, "mean_absolute_difference_in_changes_between_members_as_percent_of_their_mean_size": null}, "optB88-vdW against rev-vdW-DF2": {"on_each_member's_sign": {"agree": 2, "disagree": 0}, "on_each_pair's_order": {"agree": 0, "disagree": 0, "too_close_to_tell": 1}, "mean_difference": -0.375, "mean_absolute_difference_as_percent_of_the_mean_size": 8.3, "mean_absolute_difference_in_changes_between_members_as_percent_of_their_mean_size": null}, "RPBE against rev-vdW-DF2": {"on_each_member's_sign": {"agree": 2, "disagree": 0}, "on_each_pair's_order": {"agree": 0, "disagree": 0, "too_close_to_tell": 1}, "mean_difference": 1.47, "mean_absolute_difference_as_percent_of_the_mean_size": 32.4, "mean_absolute_difference_in_changes_between_members_as_percent_of_their_mean_size": null}}}]}